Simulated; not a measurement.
{"formula": "RbGeNbS5", "space_group": "P-1", "property": "electric field gradients and quadrupole couplings", "method": {"name": "r²SCAN+rVV10", "program": "dft", "known_error": "In our tests on 74 crystals, 83 quadrupole couplings of various elements lay typically 10% from the measured ones, and within 25% four times in five, though small ones can be far off."}, "notes": ["The gradients are for atoms at rest. Vzz is the tensor's principal value of largest size. A coupling is the size of eQVzz/h, for the isotope's tabulated quadrupole moment Q (Stone, IAEA, INDC(NDS)-0833, 2021). A site's number counts its element's sites in the structure's order.", "The remaining notes are on the crystal's structure and ground state.", "The gap in r²SCAN+rVV10 is typically 20 to 30% too narrow, by our tests."], "structure": {"cell": {"a": 7.049, "b": 7.001, "c": 8.95, "alpha": 70.77, "beta": 78.67, "gamma": 74.73}, "sites": [["Rb", "2i", 0.0814, 0.373, 0.3162], ["Ge", "2i", 0.4806, 0.7074, 0.3781], ["Nb", "2i", 0.2628, 0.9597, 0.994], ["S", "2i", 0.0648, 0.7626, 0.969], ["S", "2i", 0.1952, 0.8813, 0.2943], ["S", "2i", 0.2718, 0.1349, 0.7001], ["S", "2i", 0.4292, 0.2511, 1.002], ["S", "2i", 0.4362, 0.6152, 0.6471]], "relaxed_in": "r²SCAN+rVV10", "starting_structure": "a calculated one from the Open Quantum Materials Database"}, "values": {"sites": {"Rb": {"Vzz_1e21_V_per_m2": 2.22, "asymmetry": 0.23, "isotope": "87Rb", "quadrupole_coupling_size_MHz": 7.15, "highest_NQR_line_MHz": 3.61}, "Ge": {"Vzz_1e21_V_per_m2": 5.19, "asymmetry": 0.73, "isotope": "73Ge", "quadrupole_coupling_size_MHz": 24.6, "highest_NQR_line_MHz": 3.92}, "Nb": {"Vzz_1e21_V_per_m2": -3.22, "asymmetry": 0.77, "Vzz_axis": "at 35° to its shortest bond (to S)", "isotope": "93Nb", "quadrupole_coupling_size_MHz": 24.9, "highest_NQR_line_MHz": 3.95}, "S1": {"Vzz_1e21_V_per_m2": -3.83, "asymmetry": 0.53, "isotope": "33S", "quadrupole_coupling_size_MHz": 6.43, "highest_NQR_line_MHz": 3.36}, "S2": {"Vzz_1e21_V_per_m2": 13.1, "asymmetry": 0.48, "isotope": "33S", "quadrupole_coupling_size_MHz": 22.0, "highest_NQR_line_MHz": 11.4}, "S3": {"Vzz_1e21_V_per_m2": 13.4, "asymmetry": 0.43, "isotope": "33S", "quadrupole_coupling_size_MHz": 22.5, "highest_NQR_line_MHz": 11.6}, "S4": {"Vzz_1e21_V_per_m2": -4.59, "asymmetry": 0.22, "isotope": "33S", "quadrupole_coupling_size_MHz": 7.7, "highest_NQR_line_MHz": 3.88}, "S5": {"Vzz_1e21_V_per_m2": -15.1, "asymmetry": 0.53, "isotope": "33S", "quadrupole_coupling_size_MHz": 25.4, "highest_NQR_line_MHz": 13.3}}}, "ground_state": {"method": "r²SCAN+rVV10", "program": "dft", "energy_above_hull_meV_per_atom": 17, "magnetic_order": "none"}, "notes_on_the_results": {"notes": ["By Löwdin's projections, Nb's d orbitals hold 3.74 electrons, and dxy + dx²−y² − (dxz + dyz)/2 − dz² is −0.07, with z along the axis of Vzz. These counts move charge from anions to cations, so they compare only between sites with like neighbours, and to about 0.03 electron. A positive imbalance makes Vzz more positive, but uneven p orbitals, which aren't counted, often outweigh it."]}, "run_times": {"this_property": ["r²SCAN+rVV10 single point with electric field gradients (16 atoms, 120 k-points): 8 s on 16 vCPUs (AMD EPYC).", "r²SCAN+rVV10 single point (16 atoms, 120 k-points): 31 s on 16 vCPUs (Intel Xeon).", "Together these used 10 vCPU-minutes."]}}